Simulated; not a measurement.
{"formula": "CdAl2Te4", "space_group": "I-4", "property": "Bader charges", "method": {"name": "r²SCAN+rVV10, with Bader's analysis of the density", "program": "our DFT code", "known_error": "In our tests on over 100 crystals, our DFT code's and VASP's mean charges of an element differed by 0.01 e in the median, and by about 0.3 e at most, in perchlorates, where our DFT code's match a calculation with all the electrons."}, "notes": ["A Bader charge is not an oxidation state: in a salt it's usually smaller, and in an alloy it also counts how the atoms share the space.", "Our own script averages the atoms' charges, and gives any maximum of the density on a bond between two like atoms of a non-metal or metalloid to those atoms.", "The values leave out spin–orbit coupling.", "The remaining notes are on the crystal's structure and ground state.", "The gap in r²SCAN+rVV10 is typically 20 to 30% too narrow, by our tests.", "With spin–orbit coupling a gap in r²SCAN+rVV10 is usually too narrow, so it needn't be nearer the real one than the gap without."], "values": {"mean_charges_e": {"Cd": 0.59, "Al": 1.99, "Te": -1.14}, "mean_basin_volumes_Å3": {"Cd": 23.9, "Al": 8.6, "Te": 46.2}}, "structure": {"cell": {"a": 6.193, "c": 11.782}, "sites": [["Cd", "2a", 0, 0, 0], ["Al", "2b", 0, 0, 0.5], ["Al", "2c", 0, 0.5, 0.25], ["Te", "8g", 0.2261, 0.2455, 0.6378]], "relaxed_in": "r²SCAN+rVV10", "starting_structure": "a calculated one from the Materials Project"}, "ground_state": {"method": "r²SCAN+rVV10", "program": "our DFT code", "energy_above_hull_meV_per_atom": 0, "magnetic_order": "none"}, "run_times": {"this_property": ["Our DFT code, r²SCAN+rVV10 single point with Bader charges (7 atoms, 200 k-points): 33 s on 4 vCPUs (AMD EPYC)."]}}